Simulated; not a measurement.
{"reaction": "Mo(CO)5(PMe3) → Mo(CO)4(PMe3) + CO", "what": "Loss of CO from pentacarbonyl(trimethylphosphine)molybdenum as a neutral molecule, in the gas", "ligands": {"CO": "carbonyl", "PMe3": "trimethylphosphine"}, "about": "Each species is calculated as one uncharged molecule in vacuum, in its lowest form found, whatever its form in a real solid, liquid or vapour. Molecules are chosen to fill series, and some have never been made.", "series": ["Loss of CO from M(CO)5(PMe3) as a neutral molecule, in the gas", "Loss of CO from Mo(CO)5Z (Z neutral) as a neutral molecule, in the gas"], "method": {"program": "The DFT code, in Gaussian basis sets, with all electrons and scalar relativity (X2C).", "structures": "Shapes, conformers and spins were searched with the learned potential OrbMol-v2. The lowest few of each spin were then relaxed in PBE0-D3(BJ), which also gave the harmonic vibrations. That used x2c-TZVPPall on C and H, and the energies' basis on other atoms.", "energies": "Single points on those structures, each with a search for lower electronic states, in x2c-TZVPPall (quadruple zeta from K on) with added diffuse functions, and with no counterpoise correction. Open shells are unrestricted, and so is a singlet where that lowers it. Each species has the spin that is lowest in ωB97M-V, which is the main method. ωB97M(2) is a double hybrid. Its second-order term can fail badly for a partly filled d shell, above all in the first row.", "CCSD(T)": "On restricted Hartree–Fock orbitals, in x2c-TZVPPall, plus MP2's change on going to x2c-QZVPPall with added diffuse functions. Hf to Hg instead have cc-pwCVTZ-PP and cc-pwCVQZ-PP, with core potentials. The valence is correlated, with any shells just under it, and the rest is frozen. It isn't extrapolated to a complete basis.", "thermal_terms": "An ideal gas at 1 bar, of rigid rotors with PBE0-D3(BJ)'s unscaled harmonic vibrations. The entropy of modes under about 100 cm⁻¹ is damped by Grimme's formula. Only one conformer counts, so entropies and free energies of floppy molecules are rough. All the methods share these terms, and the spin–orbit shift.", "charges_and_bond_orders": "Intrinsic charges and spin populations come from the DFT code's own form of intrinsic atomic orbitals, and bond orders are Wiberg–Mayer indices in similar orbitals.", "spin_orbit_coupling": "Its shift is that of self-consistent two-component PBE0, in a triple-zeta basis with spin–orbit core potentials on heavy atoms. A light degenerate radical has its first-order lowering instead, and a free F, Cl or Br atom has its hydride's shift plus that lowering (an atom's from the DFT code's built-in PBE atom)."}, "check_against_measurements": "On 25 measured binding enthalpies of neutral ligands (mostly CO on transition metals, and amines and ethers on group 13), ωB97M-V is off by a mean of 13 kJ/mol (12%), and misses the marks that were set beforehand. Its changes between like molecules are 52% off, and 23 of the 27 clear ones have the right sign. The other methods' mean errors are PBE0-D3(BJ) 14% (a miss), r²SCAN-D4 17% (a miss), ωB97M(2) 27% (a miss), CCSD(T) 9.9% on 18. CCSD(T)'s leaves out 2 cases with a free Cu atom or opposed spins, withheld by a rule made after this check showed that such values can be far off.", "check_of_the_search": "Of 139 random reactions that were searched again, with 2.5 times the effort and other random starts, 0 of 263 species and 2 of 32 saddles came out over 4 kJ/mol lower. The largest fall in a barrier was 41 kJ/mol (13%). The reaction enthalpies moved by a mean of 0.1 kJ/mol (0.04%). That leaves out 1 whose repeat hadn't ended.", "products_less_reactants": {"enthalpy_at_298_K_kJ_per_mol": {"ωB97M-V": 160.1, "PBE0-D3(BJ)": 176.9, "r²SCAN-D4": 178.1, "ωB97M(2)": 171.3, "CCSD(T)": 163.4}, "agreement": "The 5 values agree on its sign. They span 18 kJ/mol, or 11% of ωB97M-V's.", "its_parts_kJ_per_mol": {"ωB97M-V electronic energy": 166.5, "spin–orbit shift": -0.1, "PBE0-D3(BJ) zero-point energy": -8.6, "heating to 298 K": 2.3}, "PBE0-D3(BJ)_entropy_at_298_K_J_per_mol_K": 147, "ωB97M-V_Gibbs_energy_at_1_bar_kJ_per_mol": {"298 K": 116, "500 K": 85, "700 K": 55}, "D3(BJ)_dispersion's_part_of_PBE0's_value_kJ_per_mol": 13.3}, "the_broken_bond_in_PBE0-D3(BJ)": {"ligand": "CO", "distances_Å": {"Mo–C": 2.038}, "bond_order": 0.83, "relaxed_force_constant_N_per_m": 215, "ligand's_intrinsic_charge_e": -0.09, "ligand's_Bader_charge_e": -0.28, "electronic_energy_to_part_the_unrelaxed_fragments_kJ_per_mol": 201, "their_relaxation_afterwards_kJ_per_mol": {"the rest": -16, "the ligand": -2}}, "ceilings_on_the_rate": {"method": "A rough ceiling, as no path was searched: the equilibrium constant, times the rate at which the two products would rejoin if every collision of hard spheres 5 Å across did so, and at most kT/h. A barrier to rejoining, a change of spin or the need to line up makes the real rate lower, perhaps by powers of ten. It's the forward rate alone, in the high-pressure limit, so a small molecule at a reactor's pressure can be far slower, and a surface far faster. The rates aren't checked against measurements, and an error of 10 kJ/mol changes one 8-fold at 300 °C. The methods share their entropies, whose error can be tenfold too, and isn't in the spread.", "200 °C": {"log10_of_the_rate_per_s": {"ωB97M-V": 0.0, "PBE0-D3(BJ)": -1.9, "r²SCAN-D4": -2.0, "ωB97M(2)": -1.3, "CCSD(T)": -0.4}, "spread_across_methods_in_powers_of_ten": 2.0, "in_ωB97M-V": {"set_by": "the products' parting", "ΔH_kJ_per_mol": 159, "log10_of_the_prefactor_of_exp(−ΔH/RT)_per_s": 17.5}}, "300 °C": {"log10_of_the_rate_per_s": {"ωB97M-V": 3.1, "PBE0-D3(BJ)": 1.5, "r²SCAN-D4": 1.4, "ωB97M(2)": 2.0, "CCSD(T)": 2.8}, "spread_across_methods_in_powers_of_ten": 1.6, "in_ωB97M-V": {"set_by": "the products' parting", "ΔH_kJ_per_mol": 158, "log10_of_the_prefactor_of_exp(−ΔH/RT)_per_s": 17.5}}, "400 °C": {"log10_of_the_rate_per_s": {"ωB97M-V": 5.2, "PBE0-D3(BJ)": 3.9, "r²SCAN-D4": 3.8, "ωB97M(2)": 4.3, "CCSD(T)": 5.0}, "spread_across_methods_in_powers_of_ten": 1.4, "in_ωB97M-V": {"set_by": "the products' parting", "ΔH_kJ_per_mol": 157, "log10_of_the_prefactor_of_exp(−ΔH/RT)_per_s": 17.4}}}, "species": [{"species": "Mo(CO)5(PMe3)", "name": "pentacarbonyl(trimethylphosphine)molybdenum", "formula": "C8H9MoO5P", "spin": "singlet", "spins_tried": ["singlet", "triplet", "quintet"], "starts_relaxed": {"by the learned potential": 36, "by DFT, until clearly higher": 4}, "in_PBE0-D3(BJ)": {"bonds_to_the_centre": [{"ligand": "CO", "count": 4, "distances_Å": {"Mo–C": 2.036}, "bond_order": 0.83, "relaxed_force_constant_N_per_m": 217, "ligand's_intrinsic_charge_e": -0.1}, {"ligand": "CO", "count": 1, "distances_Å": {"Mo–C": 2.009}, "bond_order": 0.92, "relaxed_force_constant_N_per_m": 246, "ligand's_intrinsic_charge_e": -0.08}, {"ligand": "PMe3", "count": 1, "distances_Å": {"Mo–P": 2.499}, "bond_order": 0.47, "relaxed_force_constant_N_per_m": 134, "ligand's_intrinsic_charge_e": 0.31}], "angles_degrees": {"C–Mo–C": [90, 91, 178], "C–Mo–P": [88, 89, 90, 91, 179]}, "centre's_charge_e": {"intrinsic": 0.14, "Bader": 1.24}, "dipole_moment_D": 5.63, "highest_filled_level_eV": -6.41, "orbital_gap_eV": 5.07, "zero_point_energy_kJ_per_mol": 410.7, "entropy_at_298_K_J_per_mol_K": 604, "strongest_harmonic_infrared_bands_[cm⁻¹,km/mol]": [[613, 177], [969, 170], [2051, 4138], [2065, 1029], [2168, 192]], "atoms_Å": "Mo 0.000 0.000 0.000; C -0.051 1.181 1.658; O -0.091 1.841 2.588; C -0.001 -1.193 -1.651; O -0.014 -1.863 -2.575; C 2.000 -0.144 0.130; O 3.137 -0.221 0.203; C 0.159 1.648 -1.184; O 0.230 2.573 -1.849; C -0.221 -1.649 1.176; O -0.355 -2.573 1.832; C -3.489 -0.877 0.857; P -2.482 0.234 -0.177; C -3.192 -0.028 -1.834; C -3.142 1.874 0.264; H -3.267 -1.913 0.598; H -4.555 -0.691 0.718; H -3.231 -0.728 1.906; H -2.734 0.669 -2.536; H -2.970 -1.042 -2.169; H -4.273 0.122 -1.830; H -2.883 2.104 1.298; H -4.227 1.908 0.149; H -2.687 2.630 -0.376"}}, {"species": "Mo(CO)4(PMe3)", "name": "tetracarbonyl(trimethylphosphine)molybdenum", "formula": "C7H9MoO4P", "spin": "singlet", "spins_tried": ["singlet", "triplet", "quintet"], "starts_relaxed": {"by the learned potential": 58, "by DFT, until clearly higher": 9}, "in_PBE0-D3(BJ)": {"bonds_to_the_centre": [{"ligand": "CO", "count": 2, "distances_Å": {"Mo–C": 2.03}, "bond_order": 0.87, "relaxed_force_constant_N_per_m": 212, "ligand's_intrinsic_charge_e": -0.11}, {"ligand": "CO", "count": 1, "distances_Å": {"Mo–C": 1.91}, "bond_order": 1.32, "relaxed_force_constant_N_per_m": 349, "ligand's_intrinsic_charge_e": -0.11}, {"ligand": "CO", "count": 1, "distances_Å": {"Mo–C": 1.999}, "bond_order": 0.97, "relaxed_force_constant_N_per_m": 244, "ligand's_intrinsic_charge_e": -0.1}, {"ligand": "PMe3", "count": 1, "distances_Å": {"Mo–P": 2.497}, "bond_order": 0.47, "relaxed_force_constant_N_per_m": 122, "ligand's_intrinsic_charge_e": 0.27}], "angles_degrees": {"C–Mo–C": [88, 89, 90, 176], "C–Mo–P": [90, 179]}, "centre's_charge_e": {"intrinsic": 0.16, "Bader": 1.17}, "dipole_moment_D": 6.62, "highest_filled_level_eV": -6.11, "orbital_gap_eV": 3.62, "zero_point_energy_kJ_per_mol": 388.7, "entropy_at_298_K_J_per_mol_K": 553, "strongest_harmonic_infrared_bands_[cm⁻¹,km/mol]": [[969, 177], [1993, 1001], [2033, 2252], [2050, 927], [2137, 301]], "atoms_Å": "Mo 0.000 0.000 0.000; C 1.637 -1.162 0.297; O 2.563 -1.828 0.381; C 0.136 -0.410 -1.860; O 0.233 -0.639 -2.988; C -1.615 1.145 -0.450; O -2.512 1.770 -0.784; C -1.183 -1.595 0.227; O -1.855 -2.519 0.299; C 0.855 3.248 -1.468; P 1.484 1.983 -0.320; C 1.912 2.975 1.154; C 3.121 1.612 -1.026; H -0.081 3.656 -1.087; H 0.652 2.782 -2.433; H 1.575 4.058 -1.602; H 1.001 3.366 1.609; H 2.565 3.810 0.892; H 2.418 2.343 1.885; H 3.701 2.523 -1.187; H 3.668 0.949 -0.355; H 2.988 1.096 -1.977"}}, {"species": "CO", "name": "carbon monoxide", "formula": "CO", "smiles": "[C-]#[O+]", "spin": "singlet"}], "run_times": ["search over shapes, conformers and spins, with the learned potential OrbMol-v2, 3 runs (2 to 24 atoms): 11 to 325 s each on 4 vCPUs (AMD EPYC, Intel Xeon).", "PBE0-D3(BJ) relaxations and vibrations, in the DFT code, 2 runs (22 to 24 atoms): 1,655 to 1,941 s each on 16 vCPUs (AMD EPYC).", "single points in four functionals, with PBE0's charges and bond orders, in the DFT code, 2 runs (22 to 24 atoms): 212 to 449 s each on 16 vCPUs (AMD EPYC).", "PBE0-D3(BJ) relaxations and vibrations, in the DFT code (2 atoms): 6 s on 4 vCPUs (AMD EPYC).", "single points in four functionals, with PBE0's charges and bond orders, in the DFT code (2 atoms): 9 s on 4 vCPUs (AMD EPYC).", "PBE0 single points without and with spin–orbit coupling, in the DFT code, 2 runs (22 to 24 atoms): 46 to 48 s each on 8 vCPUs (AMD EPYC).", "CCSD(T) in a triple-zeta basis, and MP2 in a quadruple-zeta one, in the DFT code, 2 runs (22 to 24 atoms): 49 to 70 s each on one H200.", "PBE0 single points without and with spin–orbit coupling, in the DFT code (2 atoms): 3 s on 4 vCPUs (AMD EPYC).", "CCSD(T) in a triple-zeta basis, and MP2 in a quadruple-zeta one, in the DFT code (2 atoms): 3 s on 4 vCPUs (AMD EPYC).", "PBE0-D3(BJ) single points of the two unrelaxed fragments, in the DFT code (22 atoms): 71 s on 8 vCPUs (AMD EPYC)."]}